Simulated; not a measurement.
{"formula": "Ba6PtIn2", "space_group": "P2_1/c", "property": "relaxed structure and formation energy", "method": {"name": "r²SCAN", "program": "our DFT code", "known_error": "On alloys and other crystals with few anions or none in our tests, it missed measured formation enthalpies by 0.05 eV per atom and volumes by 1.5% on average. Its competing phases and elements may have used any of our builds. Put on one zero, their energies agreed within 0.13 meV per atom in nine of ten, but about one magnetic run in fifty ended in another state."}, "notes": ["A learned potential took the relaxation's first steps, and DFT finished it. No distortion of lower symmetry was looked for, except any that an order of spins or orbitals brings, so the crystal may be unstable against one.", "The values with spin–orbit coupling rest on a further run, with no atom moved and the spins started along c. All the others leave it out. In our tests on six compounds, our DFT code and VASP differed by 0.01 eV per atom on average in the coupling's effect on the formation energy.", "The hull is built from a list of measured and predicted phases of these elements, in the same method. Most of those were relaxed by a learned potential and then loosely by DFT, which in a few left the potential's cell as it was.", "In our tests the cohesive energies of 22 transition metals missed by 0.4 eV per atom on average, and a compound carries its elements' errors in proportion.", "The states at the Fermi level are averaged over about 0.1 eV.", "A label such as Ba1 counts that element's sites, in the structure's order.", "The formation energy is relative to bcc Ba, fcc Pt and tetragonal In.", "Our list of phases has no other structure of this formula, so none was compared.", "r²SCAN can give a metal moments that are too large, or that the real one lacks, and can choose the wrong order."], "values": {"formation_energy_eV_per_atom": -0.502, "energy_above_hull_meV_per_atom": 31, "cohesive_energy_eV_per_atom": 3.02, "band_gap_eV": 0.0, "states_at_fermi_level_per_eV_per_atom": 0.57, "unenhanced_sommerfeld_coefficient_mJ_per_K2_per_mol_of_atoms": 1.34, "density_g_per_cm3": 4.83, "volume_Å3_per_atom": 47.7, "magnetic_order": "ferromagnetic", "kind_of_order_is_decided_in_this_method": true, "net_moment_μB_per_formula_unit": 2.01, "formation_energy_with_spin_orbit_eV_per_atom": -0.488, "band_gap_with_spin_orbit_eV": 0.0, "states_at_fermi_level_with_spin_orbit_per_eV_per_atom": 0.6, "dimensions_of_bonding": 3, "is_polar": false, "nearest_neighbours_Å": {"Ba–Pt": 3.08, "Ba–In": 3.56}, "neighbours": {"Ba1": "1 Pt at 3.18 Å and 3 In (1 at 3.64, 1 at 3.78 and 1 at 4.04 Å)", "Ba2": "1 Pt at 3.08 Å and 3 In (1 at 3.57, 1 at 3.83 and 1 at 4.08 Å)", "Ba3": "1 Pt at 3.09 Å and 2 In at 3.56 and 3.62 Å", "Pt": "6 Ba (2 at 3.08, 2 at 3.09 and 2 at 3.18 Å) [octahedron]", "In": "8 Ba at 3.56 to 4.08 Å"}, "lowest_mixture_of_other_formulas": [{"formula": "Ba28In11", "space_group": "Imm2", "share_of_atoms": 0.51, "formation_energy_eV_per_atom": -0.395, "structure_is_by_analogy": true}, {"formula": "Ba2Pt", "space_group": "R-3m", "share_of_atoms": 0.333, "formation_energy_eV_per_atom": -0.723, "structure_is_from": "Alexandria"}, {"formula": "BaIn", "space_group": "Cmcm", "share_of_atoms": 0.157, "formation_energy_eV_per_atom": -0.579, "structure_is_from": "the Materials Project"}], "energy_above_that_mixture_meV_per_atom": 31}, "structure": {"cell": {"a": 8.062, "b": 9.066, "c": 14.201, "beta": 124.18}, "sites": [["Ba", "4e", 0.1113, 0.1926, 0.4415], ["Ba", "4e", 0.2633, 0.6724, 0.4439], ["Ba", "4e", 0.3606, 0.029, 0.2504], ["Pt", "2a", 0, 0, 0], ["In", "4e", 0.2132, 0.1004, 0.7481]], "relaxed_in": "r²SCAN", "before_relaxation": {"source": "a calculated one from the Alexandria database", "space_group": "P2_1/c", "cell": {"a": 8.12, "b": 9.096, "c": 14.259, "beta": 124.58}, "sites": [["Ba", "4e", 0.1102, 0.1935, 0.4404], ["Ba", "4e", 0.2623, 0.6737, 0.4425], ["Ba", "4e", 0.3662, 0.0271, 0.2522], ["Pt", "2a", 0, 0, 0], ["In", "4e", 0.2105, 0.1034, 0.747]]}}, "run_times": {"relaxation_and_ground_state": ["The learned potential PET-MAD, first guess at the structure, which DFT may not use (18 atoms): 12 s on 4 vCPUs (AMD EPYC).", "Our DFT code, r²SCAN single point (18 atoms, 12 k-points, spin-polarised): 52 s on 4 vCPUs (AMD EPYC).", "Our DFT code, r²SCAN single point, 11 runs (light settings): from 10 s (18 atoms, 60 k-points) to 8.6 min (36 atoms, 32 k-points, spin-polarised) on 16 vCPUs, summing to 28 min.", "Our DFT code, r²SCAN relaxation, 3 runs (spin-polarised): from 89 s (18 atoms, 120 k-points, 2 steps) to 3.3 min (36 atoms, 54 k-points, 4 steps) on 16 vCPUs (AMD EPYC), summing to 6.3 min.", "Our DFT code, r²SCAN single point, 3 runs (36 atoms, 32 k-points, spin-polarised, light settings): 5.0 to 14 min each on 16 vCPUs (AMD EPYC), summing to 29 min.", "Our DFT code, r²SCAN single point with band energies, 2 runs (18 atoms, 120 k-points, spin-polarised): 71 s (bands at 11 k-points) and 1.9 min (bands at 113 k-points) on 16 vCPUs (AMD EPYC).", "Our DFT code, r²SCAN single point with density of states (18 atoms, 24 k-points, 192-point k-mesh for the density of states, spin-polarised): 55 s on 16 vCPUs (AMD EPYC).", "Our DFT code, r²SCAN+SOC single point with density of states (18 atoms, 24 k-points, 192-point k-mesh for the density of states): 4.1 min on 16 vCPUs (AMD EPYC).", "Together these used 19 vCPU-hours."]}}